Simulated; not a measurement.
{"formula": "Sc3ZrGe2C2", "space_group": "P3m1", "property": "orbital make-up of the electronic states", "method": {"name": "r²SCAN, with Löwdin's projections of the states", "program": "our DFT code", "known_error": "In our tests on 61 crystals, our DFT code and VASP agreed within 0.05 eV on a centre and 1 point on a share nine times in ten, but another choice of orbitals often changes a share by 10 to 60% of itself, and typically moves a centre by 0.1 eV, or by 0.3 for an early metal's d and 0.7 for a metal's p."}, "notes": ["Our DFT code projects the states on free atoms' orbitals, made orthogonal by Löwdin's method, and our own script averages over energy, so counts and shares are approximate.", "A shell's centre is the mean energy of the middle 80% of its filled states, over all its element's atoms, and its marks are the means around their 10% and 90% points. Its count includes its share of the bonds, so a formally empty shell has one too.", "Energies are from the Fermi level, and states are counted down to −17 eV. A shell may have gaps between its marks, so its centre is a mean and needn't be a level. Weight in a distant band can pull a mark far out, and the centre too.", "Densities of states are of both spins, and are converged to about 5%, except beside narrow peaks and in dips. Those at the Fermi level are averaged over about 0.1 eV, so beside a steep edge they take in its tail.", "The rest of the states lies in shells that aren't named, such as most elements' outer s, or in no orbital, as between the atoms. Most metals' empty p shells aren't projected on, so their neighbours' counts and shares take in part of that weight.", "The d shell of Sc is wide enough to take in part of the neighbours' states, so its weight in the filled states and at the Fermi level can be too high."], "structure": {"cell": {"a": 3.33, "c": 13.828}, "sites": [["Sc", "1a", 0, 0, 0], ["Sc", "1a", 0, 0, 0.3213], ["Sc", "1b", "1/3", "2/3", 0.4991], ["Zr", "1b", "1/3", "2/3", 0.8179], ["Ge", "1a", 0, 0, 0.6599], ["Ge", "1b", "1/3", "2/3", 0.1594], ["C", "1c", "2/3", "1/3", 0.4106], ["C", "1c", "2/3", "1/3", 0.9067]], "relaxed_in": "r²SCAN", "starting_structure": "a calculated one from the Open Quantum Materials Database"}, "values": {"filled_shells": {"Sc 3d": {"electrons_per_atom": 1.7, "centre_eV": null, "lower_mark_eV": null, "upper_mark_eV": -0.7}, "Zr 4d": {"electrons_per_atom": 2.9, "centre_eV": null, "lower_mark_eV": null, "upper_mark_eV": -0.6}, "Ge 4s": {"electrons_per_atom": 1.6, "centre_eV": -8.09, "lower_mark_eV": -9.7, "upper_mark_eV": -4.9}, "Ge 4p": {"electrons_per_atom": 2.9, "centre_eV": -2.14, "lower_mark_eV": -5.1, "upper_mark_eV": -0.8}, "C 2p": {"electrons_per_atom": 3.4, "centre_eV": -2.25, "lower_mark_eV": -3.7, "upper_mark_eV": -1.2}}, "states_at_the_fermi_level_per_eV_per_atom": 0.21, "mean_states_per_eV_per_atom_in_ranges_from_the_fermi_level": {"−1.5 to 0 eV": 0.58, "−0.3 to 0 eV": 0.23, "0 to 0.3 eV": 0.27, "0 to 1.5 eV": 0.37}, "shares_at_the_fermi_level_percent": {"Sc 3d": 37, "Ge 4p": 30, "Zr 4d": 24, "C 2p": 3, "Ge 4s": 2, "the rest": 3}, "states_at_the_fermi_level_per_eV_per_atom_of_its_element": {"Sc 3d": 0.21, "Zr 4d": 0.4, "Ge 4s": 0.016, "Ge 4p": 0.25, "C 2p": 0.027}}, "ground_state": {"method": "r²SCAN", "program": "our DFT code", "energy_above_hull_meV_per_atom": 62, "magnetic_order": "none"}, "notes_on_the_results": {"notes": ["Part of Sc 3d lies far down, among the s bands, which pull its lower mark down to −7.5 eV, and can pull its centre too, which comes out at −2.25 eV, so neither is given as a value.", "Part of Zr 4d lies far down, among the s bands, which pull its lower mark down to −8.0 eV, and can pull its centre too, which comes out at −2.72 eV, so neither is given as a value.", "Within 1.5 eV of the Fermi level the density of states, per eV and atom and averaged over about 0.1 eV, is highest (1.65) at −1.30 eV. It stays above half of that from −1.73 to −1.12 eV, which reaches beyond those 1.5 eV. Within 1.5 eV of the Fermi level it is lowest (0.19) at −0.70 eV."]}, "run_times": {"this_property": ["Our DFT code, r²SCAN single point with density of states (8 atoms, 432 k-points, 2,645-point k-mesh for the density of states): 26 s on 16 vCPUs (AMD EPYC)."]}}